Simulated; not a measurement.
{"formula": "SrHf7O15", "space_group": "P-1", "property": "effective masses", "method": {"name": "r²SCAN without spin–orbit coupling or phonons, as the bare bands' conductivity masses, averaged over each edge's carriers at 300 K", "program": "The DFT code and BoltzTraP2 26.3.1"}, "notes": ["A carrier's mass is the harmonic mean over directions.", "The distance to the next band is the least at one k-point, among the states within 0.1 eV of the edge.", "A density-of-states mass gives the effective density of states at 300 K, and can lie under the conductivity mass where a band isn't parabolic.", "Values are capped at 50 mₑ. A heavier mass is only rough, and the interpolation's noise can make it far too light.", "Coordinates of k are in the reciprocal axes of the conventional cell.", "The remaining notes are on the crystal's structure and ground state.", "The gap in r²SCAN is typically 20 to 30% too narrow, by our tests."], "caution": "Some of these results are doubtful; see the notes after them.", "values": {"electron_mass_mₑ": 25, "electron_masses_by_direction_mₑ": {"at 6° from a": 12, "at 26° from [011]": 40, "at 7° from [01−1]": "over 50"}, "electron_density_of_states_mass_mₑ": 13, "effective_density_of_conduction_states_at_300_K_per_cm3": 1.2e+21, "conduction_bottom_at": "near k = (0.42, 0.06, −0.28)", "distance_to_the_next_conduction_band_eV": 0.01, "hole_mass_mₑ": 2.4, "hole_masses_by_direction_mₑ": {"along c": 1.0, "at 5° from [110]": 5.7, "at 5° from [1−10]": 10}, "hole_density_of_states_mass_mₑ": 3.3, "effective_density_of_valence_states_at_300_K_per_cm3": 1.5e+20, "valence_top_at": "zone-boundary point k = (0.5, −0.5, 0)", "distance_to_the_next_valence_band_eV": 0.07}, "structure": {"cell": {"a": 7.337, "b": 7.368, "c": 10.238, "alpha": 88.3, "beta": 88.32, "gamma": 90}, "sites": [["Sr", "2i", 0.0049, 0.2524, 0.2426], ["Hf", "2i", 0.0056, 0.2465, 0.7448], ["Hf", "2i", 0.2413, 0.5227, 0.4876], ["Hf", "2i", 0.2432, 0.0137, 0.4957], ["Hf", "2i", 0.2645, 0.0207, 0.9953], ["Hf", "2i", 0.2731, 0.483, 1.0001], ["Hf", "2i", 0.4823, 0.2452, 0.74], ["Hf", "2i", 0.4968, 0.7276, 0.7321], ["O", "2i", 0.031, 0.4754, 0.6169], ["O", "2i", 0.0308, 0.9745, 0.3823], ["O", "2i", 0.0488, 0.9566, 0.116], ["O", "2i", 0.0694, 0.5532, 0.1176], ["O", "2i", 0.2355, 0.2649, 0.8747], ["O", "2i", 0.2523, 0.1951, 0.6407], ["O", "2i", 0.2574, 0.7077, 0.3325], ["O", "2i", 0.2688, 0.2857, 0.3898], ["O", "2i", 0.2709, 0.7731, 0.5978], ["O", "2i", 0.2862, 0.7535, 0.8891], ["O", "2i", 0.3035, 0.2385, 0.1178], ["O", "2i", 0.4536, 0.491, 0.6258], ["O", "2i", 0.462, 0.0048, 0.3604], ["O", "2i", 0.4667, 0.9183, 0.1052], ["O", "2i", 0.476, 0.5317, 0.1283]], "relaxed_in": "r²SCAN", "starting_structure": "a calculated one from the Open Quantum Materials Database"}, "ground_state": {"method": "r²SCAN", "program": "dft", "energy_above_hull_meV_per_atom": 73, "magnetic_order": "none"}, "notes_on_the_results": {"notes": ["Electrons, whose edge lies at a point near k = (0.42, 0.06, −0.28): 12.5 mₑ at 6° from a, 40.1 at 26° from [011] and 78 at 7° from [01−1], with a harmonic mean of 25.5. Their density-of-states mass, with all bands and valleys, is 13.1 mₑ. At the edge's own wavevector, the next band lies 0.18 eV higher. Among the states within 0.1 eV of the edge, that vertical distance falls to about 0.01 eV."], "on_the_method": {"known_error": "We have no test on bands as narrow as its electrons', whose masses depend strongly on the functional, and whose real carriers often hop as small polarons, while in our tests the holes' masses of nine semiconductors were 13% off HSE06's."}}, "run_times": {"this_property": ["r²SCAN single point with band energies, 6 runs (46 atoms, 18 k-points): from 12 s (bands at 1 k-point) to 6.7 min (bands at 320 k-points) on 16 vCPUs (Intel Xeon), summing to 17 min.", "BoltzTraP2, band interpolation and Boltzmann transport (46 atoms, 13 bands, 565 irreducible k-points): 8 s on 4 vCPUs (AMD EPYC).", "Together these used 4.6 vCPU-hours."]}}